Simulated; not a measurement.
{"series": "Binding of H₂PO₄⁻, to give Mn(II) with n × phosphate, at a net charge of +2 − n", "what_changes": "the number of ligands, n", "about": "These values are gathered from the members' own records, and the series may have further members that aren't given here. A pair of members is compared in the methods that have both. The methods disagree on it if two put it in opposite orders, each by more than any stated margin, and it's otherwise too close to tell if one is within that margin. Signs are counted likewise. A percentage is null where the mean size is within the margin. Agreement between methods doesn't show that they're right.", "quantities": [{"quantity": "log₁₀ K of binding, with 12 outer waters", "methods_and_checks": ["Single points in def2-TZVPD and SMD water, with any CCSD(T) in a local approximation (DLPNO) and near its basis limit, on B3LYP-D4's structures and vibrations of the lowest forms that a learned potential proposed, at 25 °C. Any CCSD(T) has ωB97M-V's outer waters. All methods share their arrangements, which scatter by about 6 kJ/mol a solute, so small differences between members may be chance. Against 553 binding constants that were measured, or follow from measured constants, ωB97M-V's values with 12 outer waters were 2.5 powers of ten off on average (50% of their mean size), with a mean error of +1.8. The other methods' average misses were: PBE0-D3(BJ) 3.3, r²SCAN-D4 2.9, CCSD(T) 2.5 (on 131). Between like-charged cases that differ only in the ion or the ligand, the 2741 changes were off by 67% of their measured mean size, and 92% of the 1754 of a power of ten or more had the right sign. Within one oxidation state, the 2708 changes were off by 67% of their measured mean size, and 92% of the 1736 of a power of ten or more had the right sign. The check of ωB97M-V, whose marks were 2 powers of ten, 50% and 85%, was missed."], "members": [{"member": "n = 1", "note": "[Mn(H₂O)₆]²⁺ + H₂PO₄⁻ ⇌ [Mn(H₂PO₄)(H₂O)₅]⁺ + H₂O.", "ωB97M-V": 2.1, "PBE0-D3(BJ)": 3.0, "r²SCAN-D4": 2.3}, {"member": "n = 2", "note": "[Mn(H₂PO₄)(H₂O)₅]⁺ + H₂PO₄⁻ ⇌ [Mn(H₂PO₄)₂(H₂O)₄] + H₂O.", "ωB97M-V": 0.6, "PBE0-D3(BJ)": 1.2, "r²SCAN-D4": 0.5}], "agreement": {"margin": 0.5, "all methods": {"on_each_member's_sign": {"agree": 1, "disagree": 0, "too_close_to_tell": 1}, "on_each_pair's_order": {"agree": 1, "disagree": 0}}, "PBE0-D3(BJ) against ωB97M-V": {"on_each_member's_sign": {"agree": 2, "disagree": 0}, "on_each_pair's_order": {"agree": 1, "disagree": 0}, "mean_difference": 0.75, "mean_absolute_difference_as_percent_of_the_mean_size": 55.6, "mean_absolute_difference_in_changes_between_members_as_percent_of_their_mean_size": 20.0}, "r²SCAN-D4 against ωB97M-V": {"on_each_member's_sign": {"agree": 1, "disagree": 0, "too_close_to_tell": 1}, "on_each_pair's_order": {"agree": 1, "disagree": 0}, "mean_difference": 0.05, "mean_absolute_difference_as_percent_of_the_mean_size": 11.1, "mean_absolute_difference_in_changes_between_members_as_percent_of_their_mean_size": 20.0}}}, {"quantity": "log₁₀ K of binding, with no outer waters", "methods_and_checks": ["Single points in def2-TZVPD and SMD water, with any CCSD(T) in a local approximation (DLPNO) and near its basis limit, on B3LYP-D4's structures and vibrations of the lowest forms that a learned potential proposed, at 25 °C. Each species' form was chosen by ωB97M-V, allowing for outer waters, and so needn't be its lowest without them, or in another method. Against 553 binding constants that were measured, or follow from measured constants, ωB97M-V's values with no outer waters were 9.3 powers of ten off on average (185% of their mean size), with a mean error of +9.3. The other methods' average misses were: PBE0-D3(BJ) 10.0, r²SCAN-D4 10.1, LC-ωPBE-D3(BJ) 10.4, CCSD(T) 9.1 (on 188). Between like-charged cases that differ only in the ion or the ligand, the 2741 changes were off by 121% of their measured mean size, and 93% of the 1754 of a power of ten or more had the right sign. Within one oxidation state, the 2708 changes were off by 120% of their measured mean size, and 93% of the 1736 of a power of ten or more had the right sign. The check of ωB97M-V, whose marks were 2 powers of ten, 50% and 85%, was missed."], "members": [{"member": "n = 1", "note": "[Mn(H₂O)₆]²⁺ + H₂PO₄⁻ ⇌ [Mn(H₂PO₄)(H₂O)₅]⁺ + H₂O.", "ωB97M-V": 5.3, "PBE0-D3(BJ)": 5.8, "r²SCAN-D4": 5.9, "LC-ωPBE-D3(BJ)": 5.4}, {"member": "n = 2", "note": "[Mn(H₂PO₄)(H₂O)₅]⁺ + H₂PO₄⁻ ⇌ [Mn(H₂PO₄)₂(H₂O)₄] + H₂O.", "ωB97M-V": 6.4, "PBE0-D3(BJ)": 7.0, "r²SCAN-D4": 7.4, "LC-ωPBE-D3(BJ)": 7.1}], "agreement": {"margin": 0.5, "all methods": {"on_each_member's_sign": {"agree": 2, "disagree": 0}, "on_each_pair's_order": {"agree": 1, "disagree": 0}}, "PBE0-D3(BJ) against ωB97M-V": {"on_each_member's_sign": {"agree": 2, "disagree": 0}, "on_each_pair's_order": {"agree": 1, "disagree": 0}, "mean_difference": 0.55, "mean_absolute_difference_as_percent_of_the_mean_size": 9.4, "mean_absolute_difference_in_changes_between_members_as_percent_of_their_mean_size": 9.1}, "r²SCAN-D4 against ωB97M-V": {"on_each_member's_sign": {"agree": 2, "disagree": 0}, "on_each_pair's_order": {"agree": 1, "disagree": 0}, "mean_difference": 0.8, "mean_absolute_difference_as_percent_of_the_mean_size": 13.7, "mean_absolute_difference_in_changes_between_members_as_percent_of_their_mean_size": 36.4}, "LC-ωPBE-D3(BJ) against ωB97M-V": {"on_each_member's_sign": {"agree": 2, "disagree": 0}, "on_each_pair's_order": {"agree": 1, "disagree": 0}, "mean_difference": 0.4, "mean_absolute_difference_as_percent_of_the_mean_size": 6.8, "mean_absolute_difference_in_changes_between_members_as_percent_of_their_mean_size": 54.5}}}, {"quantity": "the product's shortest bond from the centre to that ligand, in Å", "methods_and_checks": ["B3LYP-D4 in C-PCM water, with no outer waters. Each species' form was chosen by ωB97M-V, allowing for outer waters, and so needn't be its lowest without them, or in another method."], "members": [{"member": "n = 1", "note": "In [Mn(H₂PO₄)(H₂O)₅]⁺.", "B3LYP-D4": 2.13}, {"member": "n = 2", "note": "In [Mn(H₂PO₄)₂(H₂O)₄].", "B3LYP-D4": 2.157}]}]}